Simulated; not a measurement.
{"formula": "BaMo3Se3", "space_group": "P6_3/m", "property": "optical response and colour of a metal", "method": {"name": "r²SCAN", "program": "dft", "known_error": "In our tests on 21 metals, its reflectance near 633 nm missed the measured one by 4 percentage points in the median, but by 19 to 28 in copper, TiN and AuAl₂, and in an earlier test by 38 in VN."}, "notes": ["The spectrum is that of independent particles, without local fields or spin–orbit coupling. The free electrons' damping isn't calculated, but taken as 0.1 eV. The transitions between bands are smeared by 0.1 eV, and their lifetimes, which would smooth peaks and dips, are left out.", "A reflectance is a flat surface's at normal incidence, and the colour is that of its mirror reflection in daylight. They and ε are means over polarisations. The film is free-standing and has that mean ε, and the sunlight is AM1.5G. The sphere is far smaller than the wavelength, and a value for a range is a mean over photon energy.", "The lowest plasmon is taken as the first energy at which ε₁ rises through zero with an ε₂ under 2, or under 5 if that zero is sharp. The strongest peak of energy loss can lie far higher."], "caution": "Some of these results are doubtful; see the notes after them.", "values": {"unscreened_plasma_energy_of_free_electrons_eV": 2.6, "least_unscreened_plasma_energy_over_polarisations_eV": 0.66, "polarisation_of_plasmon_and_onset": "along c", "lowest_plasmon_eV": 1.18, "interband_onset_eV": null, "width_of_clear_window_above_plasmon_eV": 0.0, "reflectance_percent": {"450 nm": 38, "550 nm": 38, "633 nm": 35, "650 nm": 34}, "permittivity_at_633_nm": {"ε1": 14, "ε2": 4.6}, "interband_ε2": {"0.5 eV": 9.6, "0.75 eV": 4.1, "1 eV": 3.2, "1.25 eV": 1.8, "1.5 eV": 2.3, "2 eV": 4.6, "3 eV": 14, "5 eV": 12}, "colour_CIELAB": {"L*": 68, "a*": -2, "b*": -2, "C*": 3}, "sunlight_absorbed_by_an_opaque_piece_percent": 64, "daylight_through_a_10_nm_film_percent": 41, "width_of_hyperbolic_range_eV": 0.41, "absorption_of_a_small_sphere_in_water_um2_per_um3": {"400 to 700 nm": 5.9, "700 to 1350 nm": 4.7}, "mean_interband_ε2_from_800_to_2500_nm": 3.4}, "structure": {"cell": {"a": 9.037, "c": 4.498}, "sites": [["Ba", "2c", "1/3", "2/3", 0.25], ["Mo", "6h", 0.0351, 0.183, 0.25], ["Se", "6h", 0.3724, 0.3009, 0.25]], "relaxed_in": "r²SCAN", "starting_structure": "a calculated one from the Materials Project"}, "ground_state": {"method": "r²SCAN", "program": "dft", "energy_above_hull_meV_per_atom": 61, "magnetic_order": "none"}, "notes_on_the_results": {"notes": ["The free electrons' plasma energy is 2.60 eV (0.7 across c and 4.4 along c). The plasmon is given for light polarised along c, where the crystal conducts best. With the transitions between bands, the lowest plasmon lies at 1.18 eV, where that polarisation's ε₁ rises through zero and ε₂, with the free electrons' part, is 2.2. With such a loss a zero counts only if its width is under a fifth of its energy, and this one's width is 0.14 eV, which depends on the assumed damping. By axis, the lowest plasmons are: none under 8 eV (a zero at 4.24 eV is too damped) across c and 1.18 eV along c.", "Up to 8 eV, the mean ε₂ of the transitions between bands has local peaks of 19 at 4.0 eV and 14 at 5.3 eV. For light polarised along c, the ε₂ of the transitions between bands is already over 1 at 0.3 eV, the lowest energy that is looked at, so no onset is given. It is over 1 at the plasmon, so no clear window, in which it would stay under 1, opens there.", "Between 0.5 and 5 eV, a small sphere of it in water absorbs with its most prominent peak at 1.09 eV, where its cross-section for each volume is 15 μm² per μm³ and ε is −3.1 + 2.9i for the polarisation that absorbs most. By 5 eV that cross-section has risen further, to 34. The sphere's plasmon needs ε₁ near −3.5 and a small ε₂.", "From 0.68 eV to 1.09 eV the crystal is hyperbolic: ε₁ is negative for one polarisation and positive for another, and in both larger in size than ε₂. The loss matters least at 0.94 eV, where ε is 8.6 + 4.3i across c and −8.8 + 4.4i along c. Its lower end is set by the positive ε₁, and just beyond it ε is 6.0 + 6.0i across c. Its upper end is set by the negative ε₁, and just beyond it ε is −2.8 + 2.8i along c.", "Its free electrons move almost only along one direction. Such a metal often opens a gap by a Peierls distortion, which needs a larger cell or less symmetry than the relaxation allows."]}, "run_times": {"this_property": ["r²SCAN single point with independent-particle optics (14 atoms, 250 k-points, 130 empty bands): 86 min on 16 vCPUs (AMD EPYC)."]}}